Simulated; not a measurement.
{"formula": "LiInThTe3", "space_group": "Cmcm", "property": "Bader charges", "method": {"name": "r²SCAN+rVV10, with Bader's analysis of the density", "program": "our DFT code", "known_error": "In our tests on over 100 crystals, our DFT code's and VASP's mean charges of an element differed by 0.01 e in the median, and by about 0.3 e at most, in perchlorates, where our DFT code's match a calculation with all the electrons."}, "notes": ["Sites are numbered by element in the order of the structure's list, and are given only where an element's atoms differ by 0.05 e or more.", "A Bader charge is not an oxidation state: in a salt it's usually smaller, and in an alloy it also counts how the atoms share the space.", "Our own script averages the atoms' charges, and gives any maximum of the density on a bond between two like atoms of a non-metal or metalloid to those atoms.", "The values leave out spin–orbit coupling.", "The remaining notes are on the crystal's structure and ground state.", "The gap in r²SCAN+rVV10 is typically 20 to 30% too narrow, by our tests."], "structure": {"cell": {"a": 4.527, "b": 14.728, "c": 11.78}, "sites": [["Li", "4c", 0, 0.4646, 0.25], ["In", "4c", 0, 0.7458, 0.25], ["Th", "4a", 0, 0, 0], ["Te", "4c", 0, 0.0745, 0.25], ["Te", "8f", 0, 0.3605, 0.0576]], "relaxed_in": "r²SCAN+rVV10", "starting_structure": "a calculated one from the Open Quantum Materials Database"}, "values": {"mean_charges_e": {"Li": 0.87, "In": 0.59, "Th": 2.02, "Te": -1.16}, "charges_of_unlike_sites_e": {"Te1": -1.23, "Te2": -1.13}, "mean_basin_volumes_Å3": {"Li": 3.8, "In": 31.0, "Th": 24.1, "Te": 45.8}}, "ground_state": {"method": "r²SCAN+rVV10", "program": "our DFT code", "energy_above_hull_meV_per_atom": 57, "magnetic_order": "none"}, "run_times": {"this_property": ["Our DFT code, r²SCAN+rVV10 single point with Bader charges (12 atoms, 120 k-points): 53 s on 4 vCPUs (Intel Xeon)."]}}